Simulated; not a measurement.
{"formula": "SrB4O7", "space_group": "Pmn2_1", "property": "relaxed structure and ground state", "method": {"name": "r²SCAN", "program": "dft", "in_general": "The crystal is relaxed with density functional theory in a plane-wave PAW code, using r²SCAN, a meta-GGA functional, with spin. DFT starts from a learned potential's guess (PET-MAD or PET-OMat) where that lies near the starting structure, and from the starting structure too where the guess goes far. A few collinear magnetic orders are tried wherever a moment survives, and the relaxation keeps the starting symmetry unless such an order lowers it. All this is at 0 K, for perfectly ordered crystals, without zero-point energy, spin–orbit coupling, a Hubbard U or long-range dispersion forces."}, "structure": {"cell": {"a": 10.719, "b": 4.429, "c": 4.238}, "sites": [["Sr", "2a", 0, 0.2117, 0], ["B", "4b", 0.1217, 0.674, 0.4707], ["B", "4b", 0.249, 0.8218, 0.9954], ["O", "2a", 0, 0.7722, 0.5766], ["O", "4b", 0.1355, 0.7266, 0.1346], ["O", "4b", 0.1414, 0.357, 0.5421], ["O", "4b", 0.2223, 0.868, 0.6383]], "relaxed_in": "r²SCAN", "starting_structure": "a measured one from the Crystallography Open Database", "before_relaxation": {"space_group": "Pmn2_1", "cell": {"a": 10.724, "b": 4.447, "c": 4.239}, "sites": [["Sr", "2a", 0, 0.212, 0], ["B", "4b", 0.122, 0.674, 0.469], ["B", "4b", 0.249, 0.821, 0.995], ["O", "2a", 0, 0.774, 0.576], ["O", "4b", 0.135, 0.726, 0.132], ["O", "4b", 0.141, 0.357, 0.541], ["O", "4b", 0.223, 0.868, 0.636]]}}, "values": {"volume_Å3_per_atom": 8.38, "density_g_per_cm3": 4.01, "formation_energy_eV_per_atom": -2.823, "cohesive_energy_eV_per_atom": 6.69, "band_gap_eV": 8.01, "least_direct_gap_eV": 8.38, "magnetic_order": "none"}, "measured": ["Measured at an unlisted temperature: a = 10.724 Å, b = 4.447 Å and c = 4.239 Å (Gaodeng Xuexiao Huaxue Xuebao 22, 154, 2001; COD 1532016). The relaxed volume is 0.5% smaller. In the measured cell, the relaxed fractional coordinates put every atom within 0.01 Å of its measured place."], "notes_on_the_results": {"notes": ["Relaxed SrB₄O₇: space group Pmn2_1, 24 atoms in the primitive cell, 8.38 Å³ per atom, 4.01 g/cm³", "Neighbours: Sr has 15 O at 2.55 to 3.22 Å [1 more O at 3.48 Å]. B1 and B2 have 4 O at 1.42 to 1.55 Å. O1 has 2 B at 1.45 Å (129° apart) and 3 Sr (1 at 2.65, 1 at 3.06 and 1 at 3.12 Å). O2 and O3 have 2 B at 1.42 to 1.45 Å (123 to 129° apart) and 2 Sr at 2.55 to 2.83 Å. O4 has 3 B (1 at 1.53 and 2 at 1.55 Å) and 1 Sr at 3.05 Å. The shortest Sr–B distance is 3.14 Å.", "Formation energy: −2.823 eV per atom, from fcc Sr (space group Fm-3m, ferromagnetic in r²SCAN, unlike the real metal; the moments lower it by about 8 meV per atom), α-rhombohedral B (space group R-3m) and O₂ molecules.", "Magnetism: no moments survive from a start with parallel spins.", "Band gap (r²SCAN): 8.01 eV, indirect, from a point near k = (0.06, 0.5, 0.42) to Γ. The least direct gap is 8.38 eV, at Γ. Here k is in the reciprocal axes of the conventional cell."]}, "run_times": {"this_calculation": ["r²SCAN single point, 2 runs (24 atoms): 26 s (60 k-points, spin-polarised) and 33 s (196 k-points) on 4 vCPUs (Intel Xeon).", "r²SCAN relaxation (24 atoms, 60 k-points, 5 steps): 15 s on 4 vCPUs (Intel Xeon 6975P-C).", "r²SCAN single point with band energies, 3 runs (24 atoms, 60 k-points): from 23 s (bands at 29 k-points) to 26 s (bands at 87 k-points) on 4 vCPUs, summing to 72 s.", "Together these used 9.7 vCPU-minutes."]}}